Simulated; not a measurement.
{"formula": "Ga2O3", "space_group": "C2/m", "property": "relaxed structure and ground state", "method": {"name": "revPBE", "program": "dft", "in_general": "The crystal is relaxed with density functional theory in a plane-wave PAW code, using revPBE, a GGA functional, with spin. DFT starts from a learned potential's guess (PET-MAD or PET-OMat) where that lies near the starting structure, and from the starting structure too where the guess goes far. A few collinear magnetic orders are tried wherever a moment survives, and the relaxation keeps the starting symmetry unless such an order lowers it. All this is at 0 K, for perfectly ordered crystals, without zero-point energy, spin–orbit coupling, a Hubbard U or long-range dispersion forces."}, "structure": {"cell": {"a": 12.56, "b": 3.102, "c": 5.914, "beta": 103.68}, "sites": [["Ga", "4i", 0.0896, 0, 0.2947], ["Ga", "4i", 0.3417, 0, 0.1857], ["O", "4i", 0.1626, 0, 0.6092], ["O", "4i", 0.1739, 0, 0.0652], ["O", "4i", 0.4958, 0, 0.757]], "relaxed_in": "revPBE", "starting_structure": "a measured one from the Crystallography Open Database", "before_relaxation": {"space_group": "C2/m", "cell": {"a": 12.214, "b": 3.037, "c": 5.798, "beta": 103.83}, "sites": [["Ga", "4i", 0.0905, 0, 0.2946], ["Ga", "4i", 0.3413, 0, 0.186], ["O", "4i", 0.1645, 0, 0.6098], ["O", "4i", 0.1733, 0, 0.0632], ["O", "4i", 0.4959, 0, 0.7566]]}}, "values": {"volume_Å3_per_atom": 11.19, "density_g_per_cm3": 5.56, "formation_energy_eV_per_atom": -1.672, "band_gap_eV": 1.92, "least_direct_gap_eV": 1.95, "magnetic_order": "none"}, "measured": ["Measured at 273 K: a = 12.214 Å, b = 3.037 Å, c = 5.798 Å and β = 103.83° (Åhman et al., Acta Crystallographica C, 1996; COD 2004987). The relaxed volume is 7.2% larger. In the measured cell, the relaxed fractional coordinates put every atom within 0.03 Å of its measured place."], "notes_on_the_results": {"notes": ["Relaxed Ga₂O₃: space group C2/m, 10 atoms in the primitive cell, 11.19 Å³ per atom, 5.56 g/cm³", "Neighbours: Ga1 has 4 O (3 at 1.87 and 1 at 1.91 Å) [GaO₄ tetrahedron, angles 106 to 119°]. Ga2 has 6 O at 1.98 to 2.12 Å [GaO₆ octahedron, angles 81 to 103°]. O1 has 3 Ga (1 at 1.87 and 2 at 1.98 Å). O2 has 4 Ga (1 at 1.91, 1 at 2.06 and 2 at 2.12 Å). O3 has 3 Ga (2 at 1.87 and 1 at 1.99 Å). The shortest Ga–Ga distance is 3.10 Å.", "Formation energy: −1.672 eV per atom, from α-Ga (space group Cmce) and O₂ molecules.", "Magnetism: no moments survive from a start with parallel spins.", "Band gap (revPBE): 1.92 eV, indirect, from a point near k = (1, 0.1, −0.5) to Γ. The least direct gap is 1.95 eV, at Γ. Here k is in the reciprocal axes of the conventional cell."]}, "run_times": {"this_calculation": ["revPBE single point, 2 runs (10 atoms): 8 s (96 k-points, spin-polarised) and 25 s (405 k-points) on 4 vCPUs (Intel Xeon).", "revPBE relaxation (10 atoms, 96 k-points, 9 steps): 21 s on 4 vCPUs (Intel Xeon).", "revPBE single point with band energies, 3 runs (10 atoms, 96 k-points): from 3 s (bands at 15 k-points) to 30 s (bands at 179 k-points) on 4 vCPUs, summing to 37 s.", "Together these used 6.1 vCPU-minutes."]}}